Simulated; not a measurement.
{"formula": "MgIrZn2", "space_group": "Fm-3m", "property": "orbital make-up of the electronic states", "method": {"name": "r²SCAN, with Löwdin's projections of the states", "program": "our DFT code", "known_error": "In our tests on 61 crystals, our DFT code and VASP agreed within 0.05 eV on a centre and 1 point on a share nine times in ten, but another choice of orbitals often changes a share by 10 to 60% of itself, and typically moves a centre by 0.1 eV, or by 0.3 for an early metal's d and 0.7 for a metal's p."}, "notes": ["Our DFT code projects the states on free atoms' orbitals, made orthogonal by Löwdin's method, and our own script averages over energy, so counts and shares are approximate.", "A shell's centre is the mean energy of the middle 80% of its filled states, over all its element's atoms, and its marks are the means around their 10% and 90% points. Its count includes its share of the bonds, so a formally empty shell has one too.", "In our tests against measurement (in arXiv:1505.05245 and arXiv:2007.11150), r²SCAN put the d states of Zn and Cd 1.6 to 3.2 eV too high.", "Energies are from the Fermi level, and states are counted down to −12 eV, or −17 for Zn 3d. A shell may have gaps between its marks, so its centre is a mean and needn't be a level. Weight in a distant band can pull a mark far out, and the centre too.", "Densities of states are of both spins, and are converged to about 5%, except beside narrow peaks and in dips. Those at the Fermi level are averaged over about 0.1 eV, so beside a steep edge they take in its tail.", "These states are calculated without spin–orbit coupling, which would split Ir 5d."], "caution": "Some of these results are doubtful; see the notes after them.", "values": {"filled_shells": {"Ir 5d": {"electrons_per_atom": 8.7, "centre_eV": -2.58, "lower_mark_eV": -5.1, "upper_mark_eV": -1.2}, "Zn 3d": {"electrons_per_atom": 10.0, "centre_eV": -7.62, "lower_mark_eV": -7.9, "upper_mark_eV": -7.2}}, "states_at_the_fermi_level_per_eV_per_atom": 0.36, "mean_states_per_eV_per_atom_in_ranges_from_the_fermi_level": {"−1.5 to 0 eV": 0.34, "−0.3 to 0 eV": 0.36, "0 to 0.3 eV": 0.35, "0 to 1.5 eV": 0.3}, "shares_at_the_fermi_level_percent": {"Ir 5d": 38, "Zn 3d": 1, "the rest": 61}, "states_at_the_fermi_level_per_eV_per_atom_of_its_element": {"Ir 5d": 0.55, "Zn 3d": 0.009}}, "structure": {"cell": {"a": 6.132}, "sites": [["Mg", "4a", 0, 0, 0], ["Ir", "4b", 0.5, 0.5, 0.5], ["Zn", "8c", 0.25, 0.25, 0.25]], "relaxed_in": "r²SCAN", "starting_structure": "a calculated one from the Open Quantum Materials Database"}, "ground_state": {"method": "r²SCAN", "program": "our DFT code", "energy_above_hull_meV_per_atom": 60, "magnetic_order": "none"}, "notes_on_the_results": {"notes": ["Within 1.5 eV of the Fermi level the density of states, per eV and atom and averaged over about 0.1 eV, is highest (0.68) at the lower end of that range. Within 1.5 eV of the Fermi level it is lowest (0.24) at the upper end of that range.", "The rest of the states lies in shells that aren't named, such as most elements' outer s, or in no orbital, as between the atoms. At the Fermi level it is so large that the named shells are a poor description. Most metals' empty p shells aren't projected on, so their neighbours' counts and shares take in part of that weight.", "The remaining notes are on the crystal's structure and ground state.", "Another structure of this formula, one from Alexandria in space group I4/mmm, lies 29 meV per atom below the crystal."]}, "run_times": {"this_property": ["Our DFT code, r²SCAN single point with density of states (4 atoms, 10×10×10 k-mesh, 19×19×19 k-mesh for the density of states): 18 s on 4 vCPUs (Intel Xeon)."]}}